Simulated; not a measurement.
{"formula": "ScAl3C3", "space_group": "P6_3/mmc", "property": "Seebeck coefficient against doping and temperature", "of": {"carriers": "holes"}, "method": {"name": "Boltzmann equation at a constant relaxation time, on r²SCAN's bands with spin–orbit coupling", "program": "The DFT code and BoltzTraP2 26.3.1", "known_error": "In our tests on 18 doped crystals with gaps under 1 eV in r²SCAN, it missed 76 measured coefficients by 24 μV/K in the median, and nine in ten by under 100. Our checks add no k-points between the lines that a note describes, so a value can occasionally be off by several times what they show, above all where many bands cross near an edge, as in a supercell."}, "notes": ["Each mass is that of one parabolic band with as many holes and the same conductivity or Seebeck coefficient. Those are of the holes alone, and count the undoped crystal's own among them.", "The values without an axis are for grains of all orientations side by side.", "While one sign of carrier conducts, the coefficient depends on how the relaxation time changes with energy, and not on its length. The second set of values has scattering in proportion to the density of states, which in doped crystals missed measurements by more, nearly always falling short, and sometimes had the wrong sign.", "The highest power factor is sought among the dopings of 10¹⁷ to 10²¹ per cm³ that give the coefficient the carriers' own sign, and leave the Fermi level within 0.5 eV of the gap.", "Doping only moves the Fermi level in the static crystal's bands, which is crude at 10²¹ per cm³. Phonon drag and polarons are left out, and whether the crystal can be so doped or so heated isn't calculated.", "The remaining notes are on the crystal's structure and ground state.", "In an intermetallic compound, boride, carbide or silicide of a transition metal, the gap in r²SCAN can be too wide as well as too narrow."], "caution": "Some of these results are doubtful; see the notes after them.", "values": {"net_doping_per_cm3": [1e+18, 1e+19, 1e+20, 1e+21], "seebeck_coefficient_microvolt_per_K": {"300 K": [408, 222, 75, 34], "600 K": [19, 239, 136, 59], "900 K": [-39, 43, 173, null]}, "seebeck_coefficient_with_scattering_by_density_of_states_microvolt_per_K": {"300 K": [362, 176, 43, -5], "600 K": [180, 228, 86, -9], "900 K": [103, 138, 115, -1]}, "seebeck_coefficient_by_axis_microvolt_per_K": {"a": {"300 K": [399, 228, 82, 55], "600 K": [-257, 119, 154, 96], "900 K": [-238, -165, 186, 126]}, "c": {"300 K": [410, 220, 73, null], "600 K": [280, 286, 129, null], "900 K": [210, 230, 167, null]}}, "conductivity_over_relaxation_time_1e18_per_ohm_m_s": {"300 K": [0.078, 0.76, 6.7, 41], "600 K": [0.43, 0.8, 6.3, 40], "900 K": [1.9, 2.0, 6.0, 39]}, "conductivity_over_relaxation_time_by_axis_1e18_per_ohm_m_s": {"a": {"300 K": [0.026, 0.25, 2.4, 28], "600 K": [0.32, 0.34, 2.4, 29], "900 K": [1.6, 1.4, 2.6, 29]}, "c": {"300 K": [0.18, 1.8, 15, null], "600 K": [0.67, 1.7, 14, null], "900 K": [2.5, 3.1, 13, null]}}, "undoped_seebeck_coefficient_microvolt_per_K": {"300 K": -15, "600 K": -39, "900 K": -49}, "undoped_seebeck_coefficient_with_scattering_by_density_of_states_microvolt_per_K": {"300 K": 288, "600 K": 150, "900 K": 97}, "undoped_seebeck_coefficient_by_axis_microvolt_per_K": {"a": {"300 K": -434, "600 K": -299, "900 K": -245}, "c": {"300 K": 424, "600 K": 259, "900 K": 207}}, "undoped_conductivity_over_relaxation_time_1e18_per_ohm_m_s": {"300 K": 0.0096, "600 K": 0.43, "900 K": 1.9}, "undoped_conductivity_over_relaxation_time_by_axis_1e18_per_ohm_m_s": {"a": {"300 K": 0.0074, "600 K": 0.34, "900 K": 1.6}, "c": {"300 K": 0.014, "600 K": 0.6, "900 K": 2.5}}, "undoped_carriers_of_each_sign_per_cm3": {"300 K": 6.5e+16, "600 K": 3.1e+18, "900 K": 1.5e+19}, "fermi_level_below_the_valence_band_top_eV": {"300 K": [-0.06, 0.01, 0.13, 0.46], "600 K": [-0.11, -0.05, 0.11, 0.45], "900 K": [-0.1, -0.08, 0.07, 0.42]}, "conductivity_mass_in_electron_masses": {"300 K": [0.36, 0.37, 0.42, 0.68], "600 K": [0.41, 0.41, 0.45, 0.7], "900 K": [0.46, 0.46, 0.49, 0.73]}, "seebeck_mass_in_electron_masses": {"300 K": [0.54, 0.54, 0.56, 1.1], "600 K": [0.55, 0.55, 0.57, 1.0], "900 K": [0.59, 0.59, 0.62, null]}, "highest_power_factor_over_relaxation_time_1e10_W_per_m_K2_s": {"300 K": null, "600 K": null, "900 K": null}, "doping_at_that_power_factor_per_cm3": {"300 K": null, "600 K": null, "900 K": null}, "seebeck_coefficient_at_that_power_factor_microvolt_per_K": {"300 K": null, "600 K": null, "900 K": null}, "with_a_coefficient_of_at_least_100_microvolt_per_K": {"highest_power_factor_over_relaxation_time_1e10_W_per_m_K2_s": {"300 K": 4.4, "600 K": 12, "900 K": null}, "doping_at_that_power_factor_per_cm3": {"300 K": 3e+19, "600 K": 1e+20, "900 K": null}, "seebeck_coefficient_at_that_power_factor_microvolt_per_K": {"300 K": 138, "600 K": 138, "900 K": null}}, "gap_of_these_bands_eV": 0.29}, "structure": {"cell": {"a": 3.346, "c": 16.722}, "sites": [["Sc", "2a", 0, 0, 0], ["Al", "2c", "1/3", "2/3", 0.25], ["Al", "4f", "1/3", "2/3", 0.6295], ["C", "2d", "1/3", "2/3", 0.75], ["C", "4f", "1/3", "2/3", 0.0869]], "relaxed_in": "r²SCAN", "starting_structure": "a calculated one from the Materials Project"}, "ground_state": {"method": "r²SCAN", "program": "dft", "energy_above_hull_meV_per_atom": 0, "magnetic_order": "none"}, "notes_on_the_results": {"notes": ["The undoped crystal's own electrons and holes change the coefficient by 10 μV/K or more up to 10¹⁹ per cm³ at 600 K and up to 10²⁰ at 900 K, and the second set's often at heavier doping and lower temperature too. Those values, of which some even have their sign reversed, hang on the gap, and on giving electrons and holes the same relaxation time. r²SCAN usually makes a gap too narrow. HSE06 gives these bands a gap of 0.74 eV.", "The bands have a gap of 0.29 eV, against a gap of 0.29 eV without spin–orbit coupling.", "The sums count the calculated bands' states within 1.2 eV of the band edges, with BoltzTraP2's limit on the Fermi function's argument (fd._FD_XMAX) set to 60. For the second set, our script finds the mean squared velocity at each energy in bins of 0.005 meV, on up to eight randomly shifted k-meshes.", "BoltzTraP2 interpolated the bands from 231 k-points that symmetry leaves distinct, and misses further points near the edges by about 1 meV. The crystal's lattice planes lie up to 16.7 Å apart, so each k-point near a band edge was put on a line of 12 across the zone, at right angles to those planes. As a check, the sums were repeated with lines of half as many, and with a Fourier series that is smoother from one line to the next, and on a coarser mesh of the interpolated bands, each time with other random shifts. That changes the given tables of Seebeck coefficients and conductivities by 5% or less, with a coefficient's size taken as at least 86 μV/K and at most 500. Any that it changes by over 5%, or doesn't give, is null, as is an axis's coefficient wherever its conductivity is. So is any mass or power factor that rests on one, or itself changes by over 10%, or whose best doping isn't settled.", "The undoped values hang on the gap, and the coefficient above all on the assumption that electrons and holes have the same relaxation time. At 300, 600 and 900 K the two sets disagree even in its sign, so the bands alone don't settle it. At 300 K they hold only for a perfect crystal, since a real one's defects can outnumber so few carriers.", "The remaining notes are on the crystal's structure and ground state.", "The crystal's relaxation began in space group P6_3mc with 14 atoms in the primitive cell, and ended within 0.03 Å of the higher symmetry of space group P6_3/mmc."]}, "run_times": {"this_property": ["r²SCAN+SOC single point with band energies, 3 runs (14 atoms, 162 k-points): from 13 s (bands at 32 k-points) to 18 s (bands at 82 k-points) on 16 vCPUs (AMD EPYC), summing to 44 s.", "r²SCAN+SOC single point with band energies (14 atoms, 162 k-points, bands at 121 k-points): 2.6 min on 4 vCPUs (Intel Xeon).", "BoltzTraP2, band interpolation and Boltzmann transport, 4 runs (14 atoms, 7 bands): from 14 s to 25 s (both of those: 231 irreducible k-points) on 4 vCPUs (AMD EPYC), summing to 73 s.", "Together these used 27 vCPU-minutes."]}}